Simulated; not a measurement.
{"formula": "CsRbMnF5", "space_group": "Pmmm", "property": "relaxed structure and formation energy", "method": {"name": "r²SCAN+U (U = 1.7 eV on Mn)", "program": "dft", "known_error": "On oxides and halides with a U in our tests, it missed measured formation enthalpies by 0.03 eV per atom and volumes by 1% on average. Its competing phases and elements may have used any of our builds. Put on one zero, their energies agreed within 0.13 meV per atom in nine of ten, but about one magnetic run in fifty ended in another state."}, "notes": ["The hull is built from a list of measured and predicted phases of these elements, in the same method. Most of those were relaxed by a learned potential and then loosely by DFT, which in a few left the potential's cell as it was.", "The energies of the metals with a U, and of O₂, F₂ and Cl₂, each have a shift that is fitted to measured formation enthalpies.", "In our tests on fluorides of Cr and Co, the method favoured the metal's higher valence by about 0.2 eV per metal atom, which bears on the energy above the hull.", "A label such as F1 counts that element's sites, in the structure's order.", "The formation energy is relative to bcc Cs, bcc Rb, Mn's fitted energy and F₂'s fitted energy.", "Our list of phases has no other structure of this formula, so none was compared.", "Its gap is called direct or indirect in the zone of the magnetic cell, which is twice as large as the crystal's primitive cell and folds its bands.", "In our tests on five chlorides and bromides, the gap in r²SCAN with a U was up to 1.5 eV too narrow. We have tested no fluoride, whose gap may be several eV too narrow.", "r²SCAN+U can choose the wrong magnetic order, or give one to a crystal that really has none."], "caution": "Some of these results are doubtful; see the notes after them.", "values": {"formation_energy_eV_per_atom": -3.005, "energy_above_hull_meV_per_atom": 0, "band_gap_eV": 2.3, "gap_is_direct": false, "least_direct_gap_eV": 2.32, "density_g_per_cm3": 3.78, "volume_Å3_per_atom": 20.24, "magnetic_order": "antiferromagnetic", "kind_of_order_is_decided_in_this_method": true, "net_moment_μB_per_formula_unit": 0.0, "dimensions_of_bonding": 3, "is_polar": false, "nearest_neighbours_Å": {"Mn–F": 1.87, "Rb–F": 2.99, "Cs–F": 3.13}, "neighbours": {"Cs": "10 F (8 at 3.13 and 2 at 3.22 Å)", "Rb": "10 F (8 at 2.99 and 2 at 3.00 Å)", "Mn": "6 F (4 at 1.87 and 2 at 2.10 Å) [MnF₆ octahedron, uneven bonds]", "F1": "2 Mn at 2.10 Å (180° apart), 2 Rb at 3.00 Å and 2 Cs at 3.22 Å", "F2": "1 Mn at 1.87 Å, 2 Rb at 2.99 Å and 2 Cs at 3.13 Å"}, "shortest_distances_of_other_pairs_Å": {"Rb–Mn": 3.66, "Cs–Mn": 3.84}, "lowest_mixture_of_other_formulas": [{"formula": "Cs2MnF5", "space_group": "P4/mmm", "share_of_atoms": 0.5, "formation_energy_eV_per_atom": -3.012, "structure_is_from": "the Materials Project"}, {"formula": "Rb2MnF5", "space_group": "P4/mmm", "share_of_atoms": 0.5, "formation_energy_eV_per_atom": -2.996, "structure_is_from": "the Materials Project"}], "energy_above_that_mixture_meV_per_atom": 0}, "structure": {"cell": {"a": 4.199, "b": 5.995, "c": 6.431}, "sites": [["Cs", "1a", 0, 0, 0], ["Rb", "1g", 0, 0.5, 0.5], ["Mn", "1d", 0.5, 0, 0.5], ["F", "1c", 0, 0, 0.5], ["F", "4v", 0.5, 0.221, 0.2957]], "relaxed_in": "r²SCAN+U (U = 1.7 eV on Mn)", "before_relaxation": {"source": "a calculated one from the Open Quantum Materials Database", "space_group": "Pmmm", "cell": {"a": 4.168, "b": 5.684, "c": 6.01}, "sites": [["Cs", "1a", 0, 0, 0], ["Rb", "1g", 0, 0.5, 0.5], ["Mn", "1d", 0.5, 0, 0.5], ["F", "1c", 0, 0, 0.5], ["F", "4v", 0.5, 0.2349, 0.2807]]}}, "notes_on_the_results": {"notes": ["DFT reaches this structure both by itself and after a learned potential has taken the relaxation's first steps. No distortion of lower symmetry was looked for, except any that an order of spins or orbitals brings, so the crystal may be unstable against one.", "Through its 6 F, Mn shares corners with 2 Mn (Mn–F–Mn 180°). That count leaves out Cs and Rb.", "The relaxed crystal is itself among the listed phases, one from OQMD.", "Occupations of the d shells' natural orbitals, out of 1 for each spin, with U = 1.7 eV on Mn: Mn, majority 1.00 × 2, 0.99, 0.98, 0.36 and minority 0.22, 0.14, 0.09, 0.06 × 2.", "The electrons with a U may settle in several states, and this is the lowest that a search found in this cell."]}, "run_times": {"relaxation_and_ground_state": ["The learned potential PET-OMat, first guess at the structure, which DFT may not use (8 atoms): 9 s on 4 vCPUs (AMD EPYC).", "r²SCAN+U single point, 19 runs (spin-polarised): from 9 s (8 atoms, 54 k-points, light settings) to 25 s (8 atoms, 240 k-points) on 4 vCPUs (Intel Xeon), summing to 4.5 min.", "r²SCAN+U single point (16 atoms, 5×5×5 k-mesh, spin-polarised): 14 s on 16 vCPUs (Intel Xeon).", "r²SCAN+U search for the lowest filling of the orbitals, 3 runs (spin-polarised, light settings): from 9 s (8 atoms, 16 k-points) to 14 s (16 atoms, 2×2×2 k-mesh) on 4 vCPUs (Intel Xeon), summing to 36 s.", "r²SCAN+U relaxation, 3 runs (8 atoms, spin-polarised): from 14 s (54 k-points, 2 steps) to 25 s (54 k-points, 5 steps) on 4 vCPUs (Intel Xeon), summing to 59 s.", "r²SCAN+U relaxation (16 atoms, 5×5×5 k-mesh, spin-polarised, 4 steps): 8 s on 16 vCPUs (AMD EPYC).", "r²SCAN+U single point with band energies, 2 runs (16 atoms, 5×5×5 k-mesh, spin-polarised): 20 s (bands at 25 k-points) and 27 s (bands at 51 k-points) on 16 vCPUs (Intel Xeon).", "Together these used 43 vCPU-minutes."]}}